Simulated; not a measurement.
{"material": "amorphous Ti₀.₈Ho₀.₂O₁.₉ on Si", "family": "amorphous insulators on silicon, germanium and other cubic channels", "design": {"channel": "Si", "host": "Ti", "guest": "Ho", "share": 0.2, "nitrogen": 0}, "what": "one periodic stack of amorphous Ti₀.₈Ho₀.₂O₁.₉ and Si(001), with two interfaces", "formula": "Ho8Ti32O92Si88", "method": "A stack is periodic, with two abrupt interfaces on Si(001), and has no native oxide, interlayer, hydrogen or fixed charge. The insulator has just enough extra anions to take the electrons of the faces' cut bonds. The insulator was melted and quenched between the faces by the learned potential PET-MAD, with every mass set to 25 u, under restraints that keep the channel whole, its back bonds free of anions, the anions apart and the film unpolarised. Then r²SCAN relaxed it for up to about eight steps at one k-point, with the channel's inner planes held, and lined up the two sides by the potentials at their atoms. The insulator's edges are medians over 6 cells of the glass alone, which PET-MAD quenched and r²SCAN relaxed. They are from PBE0 with 1/ε∞ of exact exchange, in one snapshot of PET-MAD's zero-point and 300 K vibrations. The channel's edges are HSE06's at r²SCAN's lattice, with the valence edge raised as spin–orbit coupling raises r²SCAN's. The code is our DFT code, but for the channel's lattice and spin–orbit shift and the glass's ε∞, which are VASP's.", "check_against_measurements": {"summary": "This method failed its check, against internal photoemission from one group on 12 channels and photoemission from seven groups on silicon. Between channels, a change in the insulator's conduction edge over the channel's valence edge was 0.68 eV off (root mean square), where 0.5 was allowed and predicting no change gives 0.70. A change of insulator was 0.69 eV off for electrons, against 0.64, and 0.87 for holes, against 0.92. Without silica, both were about twice as far off as predicting no change. Against internal photoemission, the conduction edges of insulators other than silica lay 0.5 eV too low on silicon, on average, and 0.5 eV too high on germanium. Barriers for holes were 0.7 eV too high on average, and Al₂O₃'s and HfO₂'s on silicon 0.9 to 2.3 eV too high. Nine of the alloy channels weren't compared, SiGe among them. The channel's gap, which the barrier for electrons subtracts, is unchecked, as are the density, the permittivity and the bonds.", "properties": {}}, "known_limit": "Where our DFT code holds a lanthanide's 4f shell in the core, it uses pslibrary's PAW files with an added f projector. That projector was set by agreement with VASP, so a repeat in VASP isn't wholly independent.", "caveats": ["The potential feels no long-range field, and it sets where the ions near the interface end up, and so the interface's dipole. Melting eight pairs again in r²SCAN moved their mean barriers by up to 0.7 eV, and the standard errors leave that out.", "A stack has a gap if r²SCAN gives it over 0.3 eV at its one k-point. The others are averaged in, and the mean is unsound if they are the majority.", "The learned potential treated Ho as Y. DFT has Ho with its 4f shell in the core, so the edges leave out any 4f levels.", "By our own rule, a cell is partly crystallised if its cations' strongest Bragg peak is over half a perfect crystal's. Glassy ones have 0.15 to 0.4 of it, and some lie between.", "The hybrid's gaps of these glasses can miss those of real films by about 2 eV either way. Silica's is 9.9 eV against a measured 8.9 (Afanas'ev and Stesmans, 2000)."], "against_photoemission": "This very pair wasn't compared. In the check's TiO₂ on Si, the barrier for holes is 1.13 eV above one group's measured value. This design may miss by another amount.", "this_stack": {"electron_barrier_ev": null, "hole_barrier_ev": null, "r2scan_gap_at_one_k_point_ev": 0.184}, "mean_of_all_stacks": {"electron_barrier_ev": null, "hole_barrier_ev": null, "percent_with_a_gap": 20.0}, "partly_crystallised": false, "strongest_bragg_peak_of_the_cations": 0.281, "mean_atom_of_the_channel_faces": {"bonds_to_insulator_anions": 2.062, "bonds_to_insulator_cations": 0.0, "bonds_along_the_face": 0.0, "share_with_under_four_bonds": 0.0}, "largest_force_left_ev_angstrom": 0.105, "quench_ps": 14.4, "structure_from_learned_potential": {"lattice_angstrom": [[10.88, 0.0, 0.0], [0.0, 10.88, 0.0], [0.0, 0.0, 30.438]], "sites_fractional": [["Si", 0.9711, 0.9994, 0.4478], ["Si", 0.2741, 0.2803, 0.453], ["Si", 0.0247, 0.5226, 0.4445], ["Si", 0.2213, 0.7397, 0.4502], ["Si", 0.5082, 0.0243, 0.4514], ["Si", 0.714, 0.2355, 0.449], ["Si", 0.4794, 0.4865, 0.4463], ["Si", 0.7755, 0.7838, 0.4483], ["Si", 0.1318, 0.3769, 0.4031], ["Si", 0.3705, 0.1313, 0.4054], ["Si", 0.1197, 0.8857, 0.4052], ["Si", 0.3682, 0.6318, 0.4046], ["Si", 0.6174, 0.3772, 0.4014], ["Si", 0.8646, 0.1354, 0.403], ["Si", 0.62, 0.8799, 0.4059], ["Si", 0.874, 0.6308, 0.4038], ["Si", 0.0009, 0.2525, 0.3592], ["Si", 0.2495, 0.0029, 0.3596], ["Si", 0.0014, 0.7539, 0.3585], ["Si", 0.2522, 0.5027, 0.3575], ["Si", 0.4971, 0.2481, 0.3575], ["Si", 0.7463, 0.0017, 0.3585], ["Si", 0.4999, 0.7511, 0.3598], ["Si", 0.7502, 0.5018, 0.3589], ["Si", 0.125, 0.125, 0.3128], ["Si", 0.375, 0.375, 0.3128], ["Si", 0.125, 0.625, 0.3128], ["Si", 0.375, 0.875, 0.3128], ["Si", 0.625, 0.125, 0.3128], ["Si", 0.875, 0.375, 0.3128], ["Si", 0.625, 0.625, 0.3128], ["Si", 0.875, 0.875, 0.3128], ["Si", 0.0, 0.0, 0.2681], ["Si", 0.25, 0.25, 0.2681], ["Si", 0.0, 0.5, 0.2681], ["Si", 0.25, 0.75, 0.2681], ["Si", 0.5, 0.0, 0.2681], ["Si", 0.75, 0.25, 0.2681], ["Si", 0.5, 0.5, 0.2681], ["Si", 0.75, 0.75, 0.2681], ["Si", 0.125, 0.375, 0.2234], ["Si", 0.375, 0.125, 0.2234], ["Si", 0.125, 0.875, 0.2234], ["Si", 0.375, 0.625, 0.2234], ["Si", 0.625, 0.375, 0.2234], ["Si", 0.875, 0.125, 0.2234], ["Si", 0.625, 0.875, 0.2234], ["Si", 0.875, 0.625, 0.2234], ["Si", 0.0, 0.25, 0.1787], ["Si", 0.25, 0.0, 0.1787], ["Si", 0.0, 0.75, 0.1787], ["Si", 0.25, 0.5, 0.1787], ["Si", 0.5, 0.25, 0.1787], ["Si", 0.75, 0.0, 0.1787], ["Si", 0.5, 0.75, 0.1787], ["Si", 0.75, 0.5, 0.1787], ["Si", 0.125, 0.125, 0.134], ["Si", 0.375, 0.375, 0.134], ["Si", 0.125, 0.625, 0.134], ["Si", 0.375, 0.875, 0.134], ["Si", 0.625, 0.125, 0.134], ["Si", 0.875, 0.375, 0.134], ["Si", 0.625, 0.625, 0.134], ["Si", 0.875, 0.875, 0.134], ["Si", 0.9975, 0.9986, 0.0903], ["Si", 0.251, 0.2479, 0.0905], ["Si", 0.0038, 0.4935, 0.0919], ["Si", 0.2552, 0.7468, 0.0876], ["Si", 0.5006, 0.9955, 0.0889], ["Si", 0.7496, 0.2522, 0.0865], ["Si", 0.5069, 0.4939, 0.0863], ["Si", 0.7455, 0.7551, 0.0906], ["Si", 0.1211, 0.3671, 0.0463], ["Si", 0.376, 0.123, 0.0467], ["Si", 0.1246, 0.8764, 0.0471], ["Si", 0.378, 0.6152, 0.041], ["Si", 0.63, 0.3708, 0.0356], ["Si", 0.8707, 0.1161, 0.0438], ["Si", 0.6231, 0.8725, 0.0415], ["Si", 0.8739, 0.621, 0.0543], ["Si", 0.0208, 0.2154, 0.0021], ["Si", 0.2335, 0.016, 0.0033], ["Si", 0.0002, 0.7361, 0.0105], ["Si", 0.2673, 0.4617, 0.0011], ["Si", 0.4878, 0.2372, 0.9946], ["Si", 0.7143, 0.0296, 0.9979], ["Si", 0.5342, 0.7117, 0.9985], ["Si", 0.7667, 0.5204, 0.9991], ["O", 0.2528, 0.31, 0.6085], ["O", 0.9816, 0.188, 0.6466], ["O", 0.9247, 0.9088, 0.6419], ["Ti", 0.549, 0.3781, 0.6863], ["O", 0.871, 0.2077, 0.7601], ["Ti", 0.0556, 0.9981, 0.8739], ["O", 0.709, 0.3102, 0.6897], ["O", 0.0473, 0.3628, 0.7857], ["O", 0.5834, 0.9624, 0.5853], ["O", 0.3535, 0.4211, 0.8651], ["Ti", 0.8244, 0.2382, 0.6424], ["O", 0.7274, 0.7332, 0.4951], ["O", 0.5076, 0.9748, 0.8896], ["O", 0.7394, 0.0319, 0.7993], ["O", 0.7591, 0.7284, 0.9052], ["O", 0.0733, 0.5507, 0.5823], ["O", 0.8779, 0.8876, 0.4619], ["Ti", 0.9847, 0.2543, 0.8958], ["O", 0.8148, 0.4934, 0.758], ["Ti", 0.0774, 0.7125, 0.6641], ["Ti", 0.8463, 0.4933, 0.6875], ["O", 0.6156, 0.3762, 0.8216], ["Ti", 0.5325, 0.1337, 0.894], ["Ti", 0.4425, 0.0135, 0.5602], ["O", 0.9881, 0.458, 0.4905], ["O", 0.0059, 0.0332, 0.8071], ["O", 0.11, 0.8251, 0.7893], ["O", 0.1936, 0.2776, 0.7043], ["Ho", 0.0906, 0.3831, 0.6376], ["Ti", 0.9202, 0.4641, 0.8034], ["O", 0.4959, 0.2011, 0.5615], ["O", 0.5882, 0.9598, 0.7412], ["O", 0.7431, 0.2243, 0.5913], ["O", 0.1114, 0.0665, 0.5727], ["O", 0.35, 0.5572, 0.5692], ["Ti", 0.036, 0.2623, 0.7373], ["O", 0.0601, 0.4054, 0.8939], ["O", 0.6784, 0.2216, 0.8918], ["O", 0.9856, 0.6242, 0.8155], ["O", 0.4675, 0.6629, 0.6429], ["O", 0.2327, 0.6191, 0.8042], ["Ti", 0.0322, 0.5397, 0.9355], ["O", 0.9021, 0.1082, 0.8761], ["O", 0.4367, 0.5108, 0.7934], ["O", 0.4936, 0.7323, 0.9463], ["O", 0.184, 0.894, 0.8653], ["O", 0.8148, 0.5444, 0.5482], ["Ti", 0.6715, 0.6046, 0.527], ["Ti", 0.5217, 0.8216, 0.6109], ["O", 0.1289, 0.1644, 0.8888], ["O", 0.9804, 0.3859, 0.7044], ["Ti", 0.337, 0.2119, 0.7276], ["O", 0.0077, 0.3064, 0.5634], ["O", 0.3311, 0.0475, 0.7327], ["Ti", 0.3617, 0.5768, 0.8461], ["O", 0.4416, 0.2039, 0.8506], ["O", 0.0158, 0.9594, 0.9306], ["O", 0.6, 0.4447, 0.5591], ["Ti", 0.5869, 0.6647, 0.6869], ["O", 0.2932, 0.9467, 0.9625], ["O", 0.8734, 0.5041, 0.9606], ["Ti", 0.4321, 0.9157, 0.7176], ["Ho", 0.2729, 0.3044, 0.9145], ["O", 0.511, 0.2739, 0.7506], ["Ti", 0.4888, 0.5445, 0.5945], ["O", 0.2984, 0.2848, 0.782], ["O", 0.6089, 0.1316, 0.9898], ["O", 0.084, 0.6399, 0.9832], ["O", 0.203, 0.4697, 0.9521], ["O", 0.3952, 0.7618, 0.734], ["O", 0.9285, 0.8568, 0.8638], ["Ti", 0.133, 0.7276, 0.8361], ["O", 0.2172, 0.2288, 0.4988], ["O", 0.5872, 0.6822, 0.5726], ["O", 0.6706, 0.7986, 0.6566], ["Ti", 0.8649, 0.7007, 0.8542], ["Ti", 0.0327, 0.9315, 0.7495], ["Ho", 0.3566, 0.8557, 0.9064], ["Ti", 0.6415, 0.2863, 0.5496], ["O", 0.4512, 0.9958, 0.4998], ["O", 0.342, 0.078, 0.6066], ["O", 0.3852, 0.849, 0.5771], ["O", 0.6181, 0.124, 0.4608], ["O", 0.0653, 0.0757, 0.7241], ["O", 0.0994, 0.8399, 0.703], ["O", 0.2701, 0.6826, 0.88], ["Ti", 0.083, 0.1751, 0.5324], ["O", 0.754, 0.0803, 0.6736], ["O", 0.1391, 0.8005, 0.6183], ["O", 0.8537, 0.894, 0.7336], ["O", 0.5625, 0.5495, 0.4838], ["O", 0.1428, 0.1323, 0.9886], ["O", 0.9238, 0.6334, 0.6769], ["Ti", 0.3916, 0.2368, 0.6139], ["O", 0.4436, 0.2029, 0.9411], ["O", 0.1203, 0.6301, 0.4602], ["O", 0.6369, 0.4758, 0.9119], ["O", 0.3809, 0.383, 0.4658], ["Ho", 0.6801, 0.1538, 0.7375], ["O", 0.1758, 0.585, 0.6798], ["Ti", 0.7159, 0.8687, 0.7697], ["O", 0.8945, 0.7982, 0.9796], ["Ho", 0.1031, 0.0087, 0.6396], ["O", 0.3686, 0.3547, 0.9881], ["O", 0.5214, 0.6495, 0.8599], ["O", 0.7412, 0.7613, 0.815], ["Ho", 0.6388, 0.5756, 0.7937], ["O", 0.8737, 0.4083, 0.6343], ["O", 0.6461, 0.7225, 0.7415], ["Ti", 0.9627, 0.4675, 0.5493], ["Ti", 0.7916, 0.9169, 0.6714], ["O", 0.7566, 0.9823, 0.9492], ["O", 0.6813, 0.5371, 0.672], ["O", 0.8705, 0.3156, 0.8444], ["Ti", 0.437, 0.3305, 0.8087], ["O", 0.6539, 0.6202, 0.9828], ["O", 0.7884, 0.5349, 0.8461], ["O", 0.0103, 0.6583, 0.8958], ["O", 0.2568, 0.7852, 0.4983], ["Ho", 0.306, 0.5896, 0.7365], ["Ti", 0.8704, 0.1268, 0.8156], ["Ti", 0.7097, 0.3719, 0.8689], ["O", 0.0041, 0.0812, 0.4908], ["O", 0.7344, 0.2903, 0.4987], ["Ho", 0.2255, 0.7088, 0.5616], ["O", 0.4402, 0.2313, 0.6764], ["Ti", 0.6162, 0.6386, 0.9115], ["Ti", 0.8714, 0.876, 0.9283], ["O", 0.4905, 0.4011, 0.6307], ["O", 0.9596, 0.2554, 0.9552], ["O", 0.4902, 0.5165, 0.7141], ["O", 0.4524, 0.9043, 0.6612]]}, "structure_after_r2scan": {"lattice_angstrom": [[10.88, 0.0, 0.0], [0.0, 10.88, 0.0], [0.0, 0.0, 30.438]], "sites_fractional": [["Si", 0.9699, 0.993, 0.4443], ["Si", 0.2747, 0.2801, 0.4483], ["Si", 0.0251, 0.5223, 0.438], ["Si", 0.223, 0.7333, 0.4482], ["Si", 0.5086, 0.0219, 0.4498], ["Si", 0.7144, 0.2322, 0.4475], ["Si", 0.4801, 0.4842, 0.4441], ["Si", 0.7755, 0.7787, 0.4461], ["Si", 0.1329, 0.3753, 0.3997], ["Si", 0.3712, 0.1285, 0.4043], ["Si", 0.1221, 0.8822, 0.4046], ["Si", 0.37, 0.6302, 0.4034], ["Si", 0.6196, 0.3757, 0.4009], ["Si", 0.8645, 0.1335, 0.402], ["Si", 0.6188, 0.8766, 0.4057], ["Si", 0.8728, 0.6309, 0.401], ["Si", 0.9996, 0.2505, 0.3578], ["Si", 0.2493, 0.0014, 0.3587], ["Si", 0.0023, 0.7541, 0.3573], ["Si", 0.2539, 0.5031, 0.356], ["Si", 0.4977, 0.2474, 0.3569], ["Si", 0.7447, 0.0, 0.358], ["Si", 0.4998, 0.7504, 0.3588], ["Si", 0.7496, 0.5004, 0.3577], ["Si", 0.125, 0.125, 0.3128], ["Si", 0.375, 0.375, 0.3128], ["Si", 0.125, 0.625, 0.3128], ["Si", 0.375, 0.875, 0.3128], ["Si", 0.625, 0.125, 0.3128], ["Si", 0.875, 0.375, 0.3128], ["Si", 0.625, 0.625, 0.3128], ["Si", 0.875, 0.875, 0.3128], ["Si", 0.0, 0.0, 0.2681], ["Si", 0.25, 0.25, 0.2681], ["Si", 0.0, 0.5, 0.2681], ["Si", 0.25, 0.75, 0.2681], ["Si", 0.5, 0.0, 0.2681], ["Si", 0.75, 0.25, 0.2681], ["Si", 0.5, 0.5, 0.2681], ["Si", 0.75, 0.75, 0.2681], ["Si", 0.125, 0.375, 0.2234], ["Si", 0.375, 0.125, 0.2234], ["Si", 0.125, 0.875, 0.2234], ["Si", 0.375, 0.625, 0.2234], ["Si", 0.625, 0.375, 0.2234], ["Si", 0.875, 0.125, 0.2234], ["Si", 0.625, 0.875, 0.2234], ["Si", 0.875, 0.625, 0.2234], ["Si", 0.0, 0.25, 0.1787], ["Si", 0.25, 0.0, 0.1787], ["Si", 0.0, 0.75, 0.1787], ["Si", 0.25, 0.5, 0.1787], ["Si", 0.5, 0.25, 0.1787], ["Si", 0.75, 0.0, 0.1787], ["Si", 0.5, 0.75, 0.1787], ["Si", 0.75, 0.5, 0.1787], ["Si", 0.125, 0.125, 0.134], ["Si", 0.375, 0.375, 0.134], ["Si", 0.125, 0.625, 0.134], ["Si", 0.375, 0.875, 0.134], ["Si", 0.625, 0.125, 0.134], ["Si", 0.875, 0.375, 0.134], ["Si", 0.625, 0.625, 0.134], ["Si", 0.875, 0.875, 0.134], ["Si", 0.9985, 0.998, 0.0896], ["Si", 0.2529, 0.2465, 0.0903], ["Si", 0.0034, 0.4943, 0.092], ["Si", 0.2562, 0.7475, 0.088], ["Si", 0.5026, 0.9953, 0.0885], ["Si", 0.7512, 0.2511, 0.0867], ["Si", 0.507, 0.4948, 0.0864], ["Si", 0.7438, 0.7573, 0.0907], ["Si", 0.1241, 0.3695, 0.0465], ["Si", 0.3795, 0.1224, 0.0458], ["Si", 0.1295, 0.8776, 0.0463], ["Si", 0.3813, 0.6202, 0.0407], ["Si", 0.6316, 0.3712, 0.0366], ["Si", 0.8742, 0.1198, 0.0426], ["Si", 0.6269, 0.8767, 0.0393], ["Si", 0.872, 0.6231, 0.0551], ["Si", 0.0294, 0.2174, 0.0019], ["Si", 0.2391, 0.0158, 0.0018], ["Si", 0.003, 0.7357, 0.0125], ["Si", 0.2705, 0.4665, 0.0026], ["Si", 0.4887, 0.2434, 0.9952], ["Si", 0.7229, 0.0324, 0.995], ["Si", 0.5378, 0.715, 0.9972], ["Si", 0.765, 0.5203, 0.0009], ["O", 0.2671, 0.2948, 0.6159], ["O", 0.9988, 0.1862, 0.6373], ["O", 0.9414, 0.916, 0.6378], ["Ti", 0.5654, 0.3589, 0.6907], ["O", 0.8979, 0.2139, 0.7581], ["Ti", 0.0804, 0.0022, 0.8736], ["O", 0.7249, 0.307, 0.6892], ["O", 0.0791, 0.3711, 0.7849], ["O", 0.5912, 0.9542, 0.5823], ["O", 0.3744, 0.4272, 0.8654], ["Ti", 0.8397, 0.2345, 0.6406], ["O", 0.7312, 0.7218, 0.4928], ["O", 0.5306, 0.9863, 0.8954], ["O", 0.7717, 0.0322, 0.797], ["O", 0.7705, 0.7416, 0.9024], ["O", 0.0844, 0.5404, 0.5723], ["O", 0.8767, 0.8832, 0.4599], ["Ti", 0.0028, 0.2558, 0.8954], ["O", 0.8569, 0.4977, 0.7564], ["Ti", 0.1135, 0.7244, 0.6648], ["Ti", 0.884, 0.497, 0.6882], ["O", 0.6494, 0.3766, 0.82], ["Ti", 0.5722, 0.1379, 0.9077], ["Ti", 0.4468, 0.0018, 0.5595], ["O", 0.9793, 0.4474, 0.4813], ["O", 0.0385, 0.0417, 0.8025], ["O", 0.1396, 0.8342, 0.7808], ["O", 0.2399, 0.2841, 0.7171], ["Ho", 0.0925, 0.3752, 0.6236], ["Ti", 0.9544, 0.4675, 0.8045], ["O", 0.5035, 0.1915, 0.5645], ["O", 0.6275, 0.9562, 0.7366], ["O", 0.7534, 0.2228, 0.5905], ["O", 0.1294, 0.0623, 0.5662], ["O", 0.3586, 0.5492, 0.5758], ["Ti", 0.0755, 0.271, 0.7354], ["O", 0.0692, 0.41, 0.8933], ["O", 0.7175, 0.2329, 0.8965], ["O", 0.0264, 0.6281, 0.8195], ["O", 0.4955, 0.6559, 0.6456], ["O", 0.2744, 0.6383, 0.7982], ["Ti", 0.0314, 0.5292, 0.9409], ["O", 0.9292, 0.1055, 0.8729], ["O", 0.4654, 0.5072, 0.7941], ["O", 0.5006, 0.7371, 0.9444], ["O", 0.2127, 0.9044, 0.8593], ["O", 0.8178, 0.5308, 0.5449], ["Ti", 0.672, 0.596, 0.5253], ["Ti", 0.5351, 0.8139, 0.6103], ["O", 0.1501, 0.1706, 0.8891], ["O", 0.0267, 0.3844, 0.6971], ["Ti", 0.3722, 0.1966, 0.7371], ["O", 0.0144, 0.3043, 0.5575], ["O", 0.3601, 0.0303, 0.7378], ["Ti", 0.3875, 0.5845, 0.8441], ["O", 0.4961, 0.2153, 0.8595], ["O", 0.0391, 0.9561, 0.9286], ["O", 0.6021, 0.4365, 0.5592], ["Ti", 0.6259, 0.6651, 0.6867], ["O", 0.3012, 0.9509, 0.9599], ["O", 0.8702, 0.4945, 0.9629], ["Ti", 0.4674, 0.9112, 0.7172], ["Ho", 0.2861, 0.3162, 0.9158], ["O", 0.5386, 0.2688, 0.7508], ["Ti", 0.5009, 0.5345, 0.5989], ["O", 0.3406, 0.2517, 0.7935], ["O", 0.6163, 0.1315, 0.9787], ["O", 0.0826, 0.631, 0.9872], ["O", 0.2098, 0.4738, 0.9525], ["O", 0.4516, 0.7534, 0.7331], ["O", 0.9636, 0.8544, 0.861], ["Ti", 0.1676, 0.7431, 0.8281], ["O", 0.2179, 0.2271, 0.4942], ["O", 0.594, 0.6733, 0.5721], ["O", 0.6926, 0.8031, 0.6538], ["Ti", 0.8966, 0.6997, 0.8567], ["Ti", 0.0621, 0.9495, 0.7448], ["Ho", 0.3746, 0.8661, 0.9054], ["Ti", 0.646, 0.2795, 0.5498], ["O", 0.4533, 0.9923, 0.4989], ["O", 0.3474, 0.0645, 0.6082], ["O", 0.3959, 0.838, 0.5766], ["O", 0.6184, 0.1211, 0.4592], ["O", 0.0886, 0.0941, 0.7176], ["O", 0.1314, 0.8685, 0.696], ["O", 0.2889, 0.6911, 0.8758], ["Ti", 0.0877, 0.1683, 0.5267], ["O", 0.7788, 0.0823, 0.6733], ["O", 0.1526, 0.7974, 0.6134], ["O", 0.8888, 0.8974, 0.7309], ["O", 0.5585, 0.5444, 0.4839], ["O", 0.1487, 0.1326, 0.9873], ["O", 0.9687, 0.6308, 0.675], ["Ti", 0.4062, 0.2191, 0.6189], ["O", 0.4474, 0.2143, 0.9418], ["O", 0.119, 0.6257, 0.458], ["O", 0.6557, 0.4877, 0.907], ["O", 0.3798, 0.3821, 0.4627], ["Ho", 0.71, 0.1507, 0.7377], ["O", 0.2237, 0.6139, 0.6804], ["Ti", 0.7532, 0.8665, 0.7692], ["O", 0.906, 0.8038, 0.9791], ["Ho", 0.1237, 0.0114, 0.6337], ["O", 0.3734, 0.361, 0.9888], ["O", 0.5427, 0.6595, 0.8573], ["O", 0.7714, 0.7604, 0.8141], ["Ho", 0.6681, 0.5761, 0.7929], ["O", 0.8871, 0.4026, 0.6352], ["O", 0.6934, 0.7204, 0.7401], ["Ti", 0.9673, 0.4626, 0.5397], ["Ti", 0.8157, 0.918, 0.6703], ["O", 0.7757, 0.9878, 0.9466], ["O", 0.7304, 0.5522, 0.6701], ["O", 0.8976, 0.3159, 0.8416], ["Ti", 0.4685, 0.3297, 0.8179], ["O", 0.658, 0.6227, 0.9812], ["O", 0.8194, 0.5367, 0.8433], ["O", 0.995, 0.6522, 0.9051], ["O", 0.2645, 0.7725, 0.4966], ["Ho", 0.3529, 0.5878, 0.7341], ["Ti", 0.901, 0.1319, 0.8122], ["Ti", 0.7385, 0.3764, 0.8692], ["O", 0.0046, 0.0749, 0.4873], ["O", 0.7341, 0.2854, 0.498], ["Ho", 0.2356, 0.6963, 0.5595], ["O", 0.4619, 0.2096, 0.6793], ["Ti", 0.6318, 0.6494, 0.9109], ["Ti", 0.8891, 0.8769, 0.9277], ["O", 0.506, 0.3903, 0.635], ["O", 0.9726, 0.2595, 0.9541], ["O", 0.5384, 0.5117, 0.7157], ["O", 0.469, 0.9004, 0.66]]}, "definitions": "The barrier for holes is the channel's valence edge less the insulator's, and that for electrons is the insulator's conduction edge less the channel's. By our own rule, the glass's valence edge passes over one filled level for every 20 anions, which in oxides usually puts it 0.2 to 0.7 eV under the highest, and with nitrogen can put it further. Its conduction edge passes over up to as many empty levels that are spread over fewer than ten atoms.", "notes_on_the_results": {"why_null": "Most of this design's stacks have no gap, so charge can cross their interfaces and pin the line-up. The mean barriers are left null, as are those of each stack with no gap."}, "run_times": ["r²SCAN and HSE06 on the channel's crystal in our DFT code (8 atoms): 26 s on 16 vCPUs (Intel Xeon).", "melt, quench and vibrations of the glass with PET-MAD, 6 runs (116 atoms): 2,146 to 2,711 s each on 4 vCPUs (AMD EPYC).", "r²SCAN relaxation of the glass in our DFT code, 6 runs (116 atoms): 405 to 907 s each on 16 vCPUs (AMD EPYC, Intel Xeon).", "levels of the glass in our DFT code, once with HSE06 and twice with dielectric-dependent PBE0, 6 runs (116 atoms): 540 to 1,099 s each on 16 vCPUs (AMD EPYC, Intel Xeon).", "melt and quench of the insulator on the channel with PET-MAD, 10 runs (220 atoms): 567 to 1,197 s each on 16 vCPUs (AMD EPYC, Intel Xeon).", "r²SCAN relaxation of the stack in our DFT code, 10 runs (220 atoms): 163 to 429 s each on 16 vCPUs (AMD EPYC, Intel Xeon)."]}